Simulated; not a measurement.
{"formula": "Cs2Sc2NpS6", "space_group": "C2/m", "property": "a calculation that gave no result", "of": {"calculation": "the phonons' Boltzmann equation", "settings": {"functional": "r2SCAN", "temperature": 300, "grain": 100}}, "method": {"name": "the phonons' Boltzmann equation, for the crystal as relaxed in r²SCAN+rVV10", "program": "dft"}, "notes": ["The remaining notes are on the crystal's structure and ground state.", "A partly filled 5f shell has several states in r²SCAN, and a calculation can end in one that is up to 0.1 eV per atom above the lowest, with another gap and another ranking of the magnetic orders.", "The ground state's moments on neptunium are the spins alone, without the orbital moments that spin–orbit coupling brings. The real moments on neptunium, and their order, may be quite different, or they may vanish.", "r²SCAN puts the filled 5f levels of neptunium too high and the empty ones too low, so the real gap may be much wider than r²SCAN's.", "With spin–orbit coupling a gap in r²SCAN+rVV10 is usually too narrow, so it needn't be nearer the real one than the gap without.", "r²SCAN+rVV10 can choose the wrong magnetic order, or give one to a crystal that really has none."], "caution": "The crystal's structure or ground state is in some doubt; see the notes after the results.", "structure": {"cell": {"a": 6.658, "b": 11.584, "c": 8.44, "beta": 105.23}, "sites": [["Cs", "4g", 0, 0.1664, 0], ["Sc", "4h", 0, 0.3334, 0.5], ["Np", "2c", 0, 0, 0.5], ["S", "4i", 0.2855, 0, 0.3254], ["S", "8j", 0.2288, 0.1711, 0.6737]], "relaxed_in": "r²SCAN+rVV10", "starting_structure": "a calculated one from the Alexandria database"}, "ground_state": {"method": "r²SCAN+rVV10", "program": "dft", "energy_above_hull_meV_per_atom": 0, "magnetic_order": "antiferromagnetic", "kind_of_order_is_decided_in_this_method": false}, "notes_on_the_results": {"notes": ["It was stopped before it finished.", "The remaining notes are on the crystal's structure and ground state.", "The magnetic order is undecided, since the orders that were compared may have ended in different structures or states."]}, "run_times": {"this_calculation": ["Drawing of randomly displaced supercells: 1 s on 4 vCPUs (AMD EPYC).", "PBEsol+U single point, with its SCF unconverged (22 atoms, 18 k-points, spin-polarised): 61 s on 16 vCPUs (Intel Xeon).", "PBEsol+U single point, 3 runs (22 atoms, spin-polarised): from 25 s to 2.2 min (both of those: 18 k-points) on 16 vCPUs (Intel Xeon), summing to 3.4 min.", "PBEsol+U single point, 2 runs (22 atoms, 12 k-points, spin-polarised, light settings): 15 s each on 4 vCPUs (AMD EPYC).", "PBEsol+U search for the lowest filling of the orbitals, 2 runs (22 atoms, 6 k-points, spin-polarised, light settings): 12 s to 2.1 min each on 4 vCPUs.", "PBEsol+U relaxation (22 atoms, 18 k-points, spin-polarised, 5 steps): 92 s on 16 vCPUs (Intel Xeon).", "r²SCAN+rVV10 single point, 31 runs (spin-polarised): from 11 min (88 atoms, 3 k-points) to 76 min (110 atoms, 2 k-points) on 32 vCPUs, summing to 18 h.", "r²SCAN+rVV10 single point, 18 runs (spin-polarised): from 9.3 min (66 atoms, 2×2×2 k-mesh) to 50 min (66 atoms, 6 k-points) on 16 vCPUs, summing to 8.0 h.", "PBEsol+U single point with band energies, 2 runs (22 atoms, 72 k-points, spin-polarised): 65 s (bands at 29 k-points) and 1.9 min (bands at 94 k-points) on 16 vCPUs (Intel Xeon).", "PBEsol+U DFPT permittivity and Born charges with their ground state (22 atoms, 24 k-points, 192-point k-mesh for the field's response in a reduced basis, spin-polarised): 12 min on 32 vCPUs (Intel Xeon).", "r²SCAN+rVV10 single point, with its SCF unconverged, 16 runs (spin-polarised): from 15 min (110 atoms, 2 k-points) to 79 min (110 atoms, 3 k-points) on 16 vCPUs, summing to 9.5 h.", "r²SCAN+rVV10 single point, with its SCF unconverged (110 atoms, 2×2×2 k-mesh, spin-polarised): 36 min on 32 vCPUs (AMD EPYC).", "r²SCAN+rVV10 single point, out of memory (110 atoms, 2×2×2 k-mesh, spin-polarised): 2 s on 32 vCPUs (Intel Xeon).", "Together these used 898 vCPU-hours."]}}